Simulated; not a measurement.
{"formula": "InSb", "space_group": "F-43m", "property": "thermal expansion", "method": {"name": "the quasi-harmonic approximation to first order (Grüneisen's relation), by finite displacements in r²SCAN+rVV10", "program": "The DFT code for the forces and stresses, with our own scripts for the phonons and their sums", "known_error": "In our test of r²SCAN on 31 insulators without moments, mostly simple and all bonded in three dimensions, the mean coefficient near 300 K was typically 9% from the measured one, and nine in ten were within 20%."}, "notes": ["The phonons are frozen waves at 6 special wavevectors, in supercells of up to 12 atoms, with the crystal pulled and pushed by up to 0.8%.", "The modes and the stiffness are kept as at 0 K, so above 300 K a real crystal's coefficient usually rises further than these do.", "The full quasi-harmonic approximation, which lets the crystal soften as it swells, is no surer than the first order. Here it takes each frequency as a straight line in the strain, which raised its value by 1 to 8% in our test on seven cubic crystals.", "In our test, a finer set of wavevectors typically moved the Grüneisen parameter of a group of modes by under 0.1, but by up to 0.4, and its mean frequency by up to 6%.", "Left out are defects, melting and other changes of phase, and any anharmonicity beyond the modes' shift with strain.", "Its gap is so narrow that its electrons were smeared as a metal's are.", "A mean coefficient is over the directions, and at one temperature unless a range is named. The bulk moduli are Reuss's bound. Those at 0 and 300 K are the static lattice's at those temperatures' volumes, so they have only the softening that comes from swelling. The modes are grouped by frequency, and their Grüneisen parameters are weighted by heat capacity. Those, the thermal pressures and any compliances are at the volume of 0 K with zero-point motion, and the mean coefficient is the thermal pressure over three times the modulus there.", "The values leave out spin–orbit coupling.", "The remaining notes are on the crystal's structure and ground state.", "With spin–orbit coupling a gap in r²SCAN+rVV10 is usually too narrow, so it needn't be nearer the real one than the gap without."], "caution": "The crystal's structure or ground state is in some doubt; see the notes after the results.", "values": {"mean_linear_expansion_at_300_K_1e-6_per_K": 5.0, "mean_linear_expansion_by_temperature_1e-6_per_K": {"100 K": 2.7, "200 K": 4.6, "300 K": 5.0, "400 K": 5.2, "500 K": 5.2, "700 K": 5.3, "1000 K": 5.4, "1300 K": 5.4}, "mean_linear_expansion_from_300_to_1000_K_1e-6_per_K": 5.3, "fully_quasi_harmonic_expansion_at_300_K_1e-6_per_K": 5.2, "mean_gruneisen_parameter_at_300_K": 0.59, "mean_frequency_by_third_of_the_modes_cm-1": {"lowest": 44, "middle": 133, "highest": 176}, "gruneisen_parameter_by_third_of_the_modes": {"lowest": -0.9, "middle": 1.2, "highest": 1.5}, "part_of_mean_expansion_by_third_of_the_modes_1e-6_per_K": {"lowest": -2.7, "middle": 3.5, "highest": 4.2}, "thermal_pressure_at_300_K_MPa_per_K": 0.68, "zero_point_swelling_percent_of_volume": 0.25, "volume_at_300_K_Å3_per_atom": 34.85, "density_at_300_K_g_per_cm3": 5.64, "static_bulk_modulus_GPa": 46, "bulk_modulus_at_0_K_GPa": 46, "bulk_modulus_at_300_K_GPa": 45, "heat_capacity_at_constant_pressure_at_300_K_J_per_K_mol_atoms": 24.2, "specific_heat_at_300_K_J_per_g_K": 0.205}, "measured": ["The measured bulk modulus is 48.1 GPa (quoted by Buckeridge et al., arXiv:1907.13063, 2019).", "The measured heat capacity is 24.75 J/(K·mol of atoms), at 298.15 K, from a thermochemical table (quoted by the CRC Handbook of Chemistry and Physics, 2000).", "The measured linear thermal expansion is 5.04 × 10⁻⁶/K, at 300 K (quoted by Adachi, Properties of Semiconductor Alloys, 2009).", "Measured: Grüneisen parameter 0.56 (high-temperature value, thermal expansion).", "Measured: Grüneisen parameter 0.8.", "Measured: bulk modulus 46.2 GPa.", "Measured: bulk modulus 48.1 GPa (single crystal, 0 K, ultrasonic pulses).", "Measured: bulk modulus 47 GPa (zincblende).", "Measured: density 5.775 g/cm³ (298 K).", "Measured: density 5.78 g/cm³ (300 K).", "Measured: heat capacity 48 J/(mol K) (zincblende).", "Measured: heat capacity 49.2 J/(mol K) (zincblende, 300 K).", "Measured: linear thermal expansion coefficient 5.37 10⁻⁶/K (295 K).", "Measured: linear thermal expansion coefficient 5.15 10⁻⁶/K (300 K).", "Measured: volume 33.98 Å³/atom (diffraction).", "Measured: volume 34.12 Å³/atom (diffraction)."], "structure": {"cell": {"a": 6.522}, "sites": [["In", "4a", 0, 0, 0], ["Sb", "4c", 0.25, 0.25, 0.25]], "relaxed_in": "r²SCAN+rVV10", "starting_structure": "a measured one from the Crystallography Open Database"}, "ground_state": {"method": "r²SCAN+rVV10", "program": "dft", "energy_above_hull_meV_per_atom": 0, "magnetic_order": "none"}, "notes_on_the_results": {"notes": ["The wavevectors were chosen by the learned potentials PET-OMAD and PET-MAD, which give 7.1 and 4.9 × 10⁻⁶/K for the mean coefficient, on structures that the potentials relaxed and DFT didn't. In our tests such a set typically missed a denser one's mean coefficient by 1%, and one time in ten by 4%.", "Modes with a negative Grüneisen parameter, which stiffen as the crystal swells, take 2.8 × 10⁻⁶/K from the mean coefficient, which is 36% of what the rest adds. They lie at 41 cm⁻¹ on average, with 55% of their kinetic energy on In.", "In DFT the crystal passes our test of stability at the wavevectors that give these numbers, near the volume that zero-point motion gives it. It is stable throughout the zone in the learned potentials PET-OMAD, PET-MAD and PET-OMat, on structures that the potentials relaxed and DFT didn't.", "A separate calculation of its harmonic spectrum, by frozen waves, found no imaginary mode at its own wavevectors.", "The remaining notes are on the crystal's structure and ground state.", "In r²SCAN+rVV10, a gap as narrow as this crystal's is often half the real one, or less."]}, "run_times": {"this_property": ["The learned potential PET-OMAD, relaxation, and quasi-harmonic phonons in supercells (2-atom unit cell): 21 s on 4 vCPUs (AMD EPYC).", "The learned potential PET-MAD, relaxation, and quasi-harmonic phonons in supercells (2-atom unit cell): 30 s on 4 vCPUs (AMD EPYC).", "The learned potential PET-OMat, relaxation, and quasi-harmonic phonons in supercells (2-atom unit cell): 22 s on 4 vCPUs (AMD EPYC).", "r²SCAN+rVV10 single point, 10 runs: from 8 s (2 atoms, 15×15×15 k-mesh) to 63 s (4 atoms, 224 k-points) on 4 vCPUs (Intel Xeon), summing to 4.9 min.", "r²SCAN+rVV10 single point, 34 runs (12 atoms): from 49 s to 2.6 min (both of those: 72 k-points) on 16 vCPUs (Intel Xeon), summing to 46 min.", "Together these used 13 vCPU-hours."]}}